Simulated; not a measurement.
{"formula": "FeRhPt2", "space_group": "Cmmm", "property": "electric field gradients and quadrupole couplings", "method": {"name": "r²SCAN", "program": "dft", "known_error": "These runs use the DFT code's usual PAW data, as the ground state did."}, "notes": ["The gradients are for atoms at rest. Vzz is the tensor's principal value of largest size.", "Spin–orbit coupling is left out, which can move the gradients at and beside Pt. In our tests it moved some heavy elements' by next to nothing, and Bi's in Bi₂Se₃ by over half.", "We haven't compared a gradient at Pt with measurement, so the known error doesn't cover it.", "The gradients are those of the magnetic state, whose order, uneven filling of the orbitals or slight distortion can give a site a gradient or an asymmetry that the structure's symmetry forbids. Where it makes a site's atoms differ, the largest is given.", "The remaining notes are on the crystal's structure and ground state.", "r²SCAN puts the magnetic metals Cr, Fe and Co too low in energy beside many of their compounds, so one that has been made can seem unstable, most of all where that element is among its competing phases.", "r²SCAN can give a metal moments that are too large, or that the real one lacks, and can choose the wrong order."], "caution": "Some of these results are doubtful; see the notes after them.", "structure": {"cell": {"a": 5.424, "b": 7.738, "c": 2.726}, "sites": [["Fe", "2a", 0, 0, 0], ["Rh", "2b", 0.5, 0, 0], ["Pt", "4f", 0.25, 0.25, 0.5]], "relaxed_in": "r²SCAN", "starting_structure": "a calculated one from the Alexandria database"}, "values": {"sites": {"Fe": {"Vzz_1e21_V_per_m2": -3.27, "asymmetry": 0.05}, "Rh": {"Vzz_1e21_V_per_m2": 1.95, "asymmetry": 0.82}, "Pt": {"Vzz_1e21_V_per_m2": 3.33, "asymmetry": 0.82, "Vzz_axis": "at 72° to its shortest bond (to Pt)"}}}, "ground_state": {"method": "r²SCAN", "program": "dft", "energy_above_hull_meV_per_atom": 39, "magnetic_order": "ferromagnetic"}, "notes_on_the_results": {"notes": ["By Löwdin's projections in the DFT code, Pt's d orbitals hold 8.97 electrons, and dxy + dx²−y² − (dxz + dyz)/2 − dz² is −0.08, with z along the axis of Vzz. These counts move charge from anions to cations, so they compare only between sites with like neighbours, and to about 0.03 electron. A positive imbalance makes Vzz more positive, but uneven p orbitals, which aren't counted, often outweigh it.", "The gradient at Pt is what is left of large parts that cancel.", "At Fe and Rh, a coarser mesh of k-points may change the gradient by up to a quarter, or by 0.04 × 10²¹ V/m² where it is small.", "Where the asymmetry is near 1, Vzz's sign and axis say little.", "The remaining notes are on the crystal's structure and ground state.", "The crystal lies 39 meV per atom above another structure of this formula, one from OQMD in space group P4/mmm."]}, "run_times": {"this_property": ["r²SCAN single point with electric field gradients (4 atoms, 17,400 k-points, spin-polarised): 75 s on 16 vCPUs (Intel Xeon).", "r²SCAN single point with electric field gradients on a coarser k-mesh as a check, 3 runs (4 atoms, 6,750 k-points, spin-polarised): 37 to 79 s each on 16 vCPUs (Intel Xeon), summing to 3.0 min.", "r²SCAN search for the lowest filling of the orbitals with electric field gradients on a coarser k-mesh as a check (4 atoms, 6,750 k-points, spin-polarised): 64 s on 16 vCPUs (Intel Xeon).", "r²SCAN single point (4 atoms, 3,456 k-points, spin-polarised): 40 s on 16 vCPUs (AMD EPYC).", "Together these used 97 vCPU-minutes."]}}